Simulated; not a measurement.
{"formula": "AgMnSnTe3", "space_group": "P2_1/m", "property": "band gap", "method": {"name": "HSE06, without phonons or spin–orbit coupling", "program": "dft", "known_error": "In our tests HSE06 left no gap in two magnets that are measured to have one of about 1 eV or more."}, "notes": ["The calculation keeps the crystal's symmetry, so it could miss a gap that needs orbitals or charges to order, or atoms to pair.", "The remaining notes are on the crystal's structure and ground state.", "A non-collinear magnetic order, of which none was calculated, may be lower.", "r²SCAN+rVV10 can give a metal moments that are too large, or that the real one lacks, and can choose the wrong order."], "values": {"band_gap_eV": 0.0}, "structure": {"cell": {"a": 7.851, "b": 4.052, "c": 10.841, "beta": 107.08}, "sites": [["Ag", "2e", 0.0906, 0.25, 0.0993], ["Mn", "2e", 0.6993, 0.25, 0.632], ["Sn", "2e", 0.3103, 0.25, 0.8118], ["Te", "2e", 0.0604, 0.25, 0.3465], ["Te", "2e", 0.5444, 0.25, 0.3615], ["Te", "2e", 0.7033, 0.25, 0.9766]], "relaxed_in": "r²SCAN+rVV10", "starting_structure": "a calculated one from the Alexandria database"}, "ground_state": {"method": "r²SCAN+rVV10", "program": "dft", "energy_above_hull_meV_per_atom": 87, "band_gap_eV": 0.0, "band_gap_with_spin_orbit_eV": 0.0, "magnetic_order": "ferromagnetic"}, "notes_on_the_results": {"notes": ["It isn't counted as a half-metal in HSE06: the minority spin has a gap of 1.19 eV, but the Fermi level lies at or beyond its lower edge."]}, "run_times": {"this_property": ["HSE06 single point with band energies (12 atoms, 48 k-points, bands at 11 k-points, spin-polarised): 2.5 min on 16 vCPUs (Intel Xeon).", "HSE06 single point with band energies (12 atoms, 48 k-points, bands at 11 k-points, spin-polarised): 2.1 min on 32 vCPUs (Intel Xeon).", "PBEsol+U single point, 2 runs (12 atoms, 12 k-points, spin-polarised): 14 to 16 s each on 4 vCPUs (Intel Xeon).", "PBEsol+U search for the lowest filling of the orbitals (12 atoms, 12 k-points, spin-polarised, light settings): 46 s on 4 vCPUs (Intel Xeon).", "Together these used 1.9 vCPU-hours."]}}